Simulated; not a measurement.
{"material": "PbSnO₃/KNbO₃ on PbSnO₃(001)", "family": "junctions of perovskite oxides", "design": {"substrate": "PbSnO3", "face": "001", "first": "PbSnO3", "second": "KNbO3"}, "junction": "PbSnO₃/KNbO₃ on PbSnO₃(001)", "structure": "perovskite", "substrate": "PbSnO₃", "face": "(001)", "method": {"program": "dft", "version": "0.2.0 for most permittivities and relaxations of superlattices", "settings": "PAW at 520 eV. Each layer is relaxed in r²SCAN as a strained bulk crystal. Its band edges are those of a dielectric-dependent hybrid, which is PBE0 with its share of exact exchange set once to the inverse of the layer's electronic permittivity in r²SCAN. r²SCAN adds the shifts from a finer k-mesh and from spin–orbit coupling. The potentials at the atoms of an r²SCAN superlattice line up the two layers, whose middles are held while the interfaces relax, and the barriers are the mean of its two interfaces'."}, "check_against_measurements": {"summary": "The barrier for holes was compared with five measured junctions (Schafranek et al., 2011; Treske et al., 2015; Baniecki et al., 2017; Kim et al., 2019; Hoffmann et al., 2026), which are too few for a verdict. Two of the five are photoemission values that their authors think 0.3 and 0.4 eV too small, and two more junctions were left out since laboratories disagree. Its mean error was 0.58 eV in a value, more than the measured values' mean size of 0.34 eV, and 0.43 eV in a change between two junctions, which beats predicting no change (0.73 eV) only through one of the five. Two barriers calculated as 1.1 eV were measured as 0.16 and 0.30 eV, and one calculated as −0.54 eV as 0.15 eV. HSE06, which hadn't been chosen beforehand, did better on the same five, with 0.37 eV in a value and 0.16 eV in a change. The barrier for electrons did worse than predicting no change, with a mean error of 1.2 eV on six junctions, whose values were derived from valence offsets and gaps, or from tunnelling fits that their authors call underestimates (Kim et al., 2017 and 2019; Cho et al., 2021). Alloys and the gaps are unchecked.", "properties": {"barrier for holes": {"bar": "missed, with too few cases, an error in a change of 0.43 eV, against a bar of 0.35 and 0.73 for predicting no change, and an error in a value of 0.58 eV, against a bar of 0.17", "least_change_taken_as_resolved": "0.75 eV"}}, "failed": {"barrier for electrons": "an error in a change of 0.83 eV, against a bar of 0.13 and 0.27 for predicting no change"}}, "warnings": "An alloy is one small ordered cell, the interfaces are undoped, and the atoms don't vibrate. Whether a layer could be grown, or would relax its strain, separate or take another structure, is untested. Each bulk layer keeps a centre of inversion, so a ferroelectric is calculated unpolarised. The superlattice's free planes can polarise. In five junctions with a titanate, barring their moves in the plane changed the r²SCAN line-up by up to 0.05 eV. Relaxed in the DFT code's r²SCAN, eleven alloys' lattice constants lay from 0.1% below to 0.8% above the interpolated ones, so an alloy's strains can be out by that much. Two B cations in equal amounts are in rock-salt order, whose gap may be far from a random alloy's. The layers share an AO plane at one interface and a BO₂ plane at the other, and the barriers are the mean of the two. Those planes leave no charge even where the cations' valences differ, so any electron gas is left out.", "definitions": "The barrier for electrons is the second layer's conduction edge less the first's, and that for holes is the first's valence edge less the second's. Of the four methods, the last is the result, and the only one that the check against measurements speaks of. The substrate only sets the lattice in the plane. Strain is positive under tension, against a lattice that in an alloy is interpolated linearly between calculated ones.", "barriers_from_the_first_layer_into_the_second_eV": {"r²SCAN": {"electrons": -0.647, "holes": 0.284}, "HSE06": {"electrons": -0.604, "holes": 0.421}, "dielectric-dependent hybrid": {"electrons": -0.574, "holes": 0.336}, "that hybrid with spin–orbit coupling": {"electrons": -0.576, "holes": 0.321}}, "calculated_alignment": "staggered (type II)", "layers": [{"material": "PbSnO₃", "is_an_ordered_model_of_an_alloy": false, "strains_along_the_cell_vectors_in_the_plane_percent": [0.0, 0.0], "principal_strains_in_the_plane_percent": [0.0, 0.0], "strain_along_the_growth_percent": -0.24, "mean_bonds_A": {"Sn–O": 2.066}, "mean_B_O_B_angles_degrees": {"in the plane": 160.4, "across the plane": 159.3}, "electronic_permittivity_r2scan": 5.58, "share_of_exact_exchange": 0.179, "orbitals_of_the_edges_r2scan": {"valence": {"O 2p": 0.794, "Pb 6s": 0.194, "Pb 6p": 0.005}, "conduction": {"O 2s": 0.125, "O 2p": 0.263, "Sn 5s": 0.56, "Pb 6s": 0.045, "Pb 6p": 0.006}}, "gap_eV": {"r²SCAN": 2.191, "HSE06": 2.878, "dielectric-dependent hybrid": 3.022, "that hybrid with spin–orbit coupling": 3.003}, "structure_before_relaxing_A": {"symbols": ["O", "O", "O", "O", "O", "O", "O", "O", "O", "O", "O", "O", "Sn", "Sn", "Sn", "Sn", "Pb", "Pb", "Pb", "Pb"], "cell": [[5.759, 0.0, 0.0], [0.0, 5.759, 0.0], [0.0, 0.0, 8.144]], "positions": [[1.295775, 1.583725, -0.203611], [4.175275, 1.295775, 0.203611], [1.583725, 4.463225, -0.203611], [4.463225, 4.175275, 0.203611], [0.287934, 0.0, 2.036], [2.591566, 2.8795, 2.036], [1.295775, 1.583725, 4.275611], [4.175275, 1.295775, 3.868389], [1.583725, 4.463225, 4.275611], [4.463225, 4.175275, 3.868389], [-0.287934, 0.0, 6.108], [3.167434, 2.8795, 6.108], [0.0, 0.0, 0.0], [2.8795, 2.8795, 0.0], [0.0, 0.0, 4.072], [2.8795, 2.8795, 4.072], [2.8795, 0.0, 2.036], [0.0, 2.8795, 2.036], [2.8795, 0.0, 6.108], [0.0, 2.8795, 6.108]]}, "structure_after_relaxing_A": {"symbols": ["O", "O", "O", "O", "O", "O", "O", "O", "O", "O", "O", "O", "Sn", "Sn", "Sn", "Sn", "Pb", "Pb", "Pb", "Pb"], "cell": [[5.759, 0.0, 0.0], [0.0, 5.759, 0.0], [0.0, 0.0, 8.124748]], "positions": [[1.300225, 1.57681, 7.831419], [4.179725, 1.30269, 0.293329], [1.579275, 4.45631, 7.831419], [4.458775, 4.18219, 0.293329], [0.369822, 0.029134, 2.031187], [2.509678, 2.908634, 2.031187], [1.300225, 1.57681, 4.355703], [4.179725, 1.30269, 3.769045], [1.579275, 4.45631, 4.355703], [4.458775, 4.18219, 3.769045], [5.389178, -0.029134, 6.093561], [3.249322, 2.850366, 6.093561], [0.0, -0.0, 0.0], [2.8795, 2.8795, 0.0], [0.0, -0.0, 4.062374], [2.8795, 2.8795, 4.062374], [2.92934, -0.06949, 2.031187], [-0.04984, 2.81001, 2.031187], [2.82966, 0.06949, 6.093561], [0.04984, 2.94899, 6.093561]]}}, {"material": "KNbO₃", "is_an_ordered_model_of_an_alloy": false, "strains_along_the_cell_vectors_in_the_plane_percent": [1.89, 1.89], "principal_strains_in_the_plane_percent": [1.89, 1.89], "strain_along_the_growth_percent": -0.68, "mean_bonds_A": {"Nb–O": 2.019}, "mean_B_O_B_angles_degrees": {"in the plane": 179.9, "across the plane": 179.9}, "electronic_permittivity_r2scan": 5.84, "share_of_exact_exchange": 0.171, "orbitals_of_the_edges_r2scan": {"valence": {"O 2p": 1.0}, "conduction": {"Nb 4d": 1.0}}, "gap_eV": {"r²SCAN": 1.828, "HSE06": 2.695, "dielectric-dependent hybrid": 2.783, "that hybrid with spin–orbit coupling": 2.748}, "structure_before_relaxing_A": {"symbols": ["O", "O", "O", "O", "O", "O", "O", "O", "O", "O", "O", "O", "Nb", "Nb", "Nb", "Nb", "K", "K", "K", "K"], "cell": [[5.759, 0.0, 0.0], [0.0, 5.759, 0.0], [0.0, 0.0, 7.902573]], "positions": [[1.295775, 1.583725, -0.197592], [4.175275, 1.295775, 0.197592], [1.583725, 4.463225, -0.197592], [4.463225, 4.175275, 0.197592], [0.287909, 0.0, 1.975643], [2.591591, 2.8795, 1.975643], [1.295775, 1.583725, 4.148879], [4.175275, 1.295775, 3.753694], [1.583725, 4.463225, 4.148879], [4.463225, 4.175275, 3.753694], [-0.287909, 0.0, 5.92693], [3.167409, 2.8795, 5.92693], [0.0, 0.0, 0.0], [2.8795, 2.8795, 0.0], [0.0, 0.0, 3.951287], [2.8795, 2.8795, 3.951287], [2.8795, 0.0, 1.975643], [0.0, 2.8795, 1.975643], [2.8795, 0.0, 5.92693], [0.0, 2.8795, 5.92693]]}, "structure_after_relaxing_A": {"symbols": ["O", "O", "O", "O", "O", "O", "O", "O", "O", "O", "O", "O", "Nb", "Nb", "Nb", "Nb", "K", "K", "K", "K"], "cell": [[5.759, 0.0, 0.0], [0.0, 5.759, 0.0], [0.0, 0.0, 7.937488]], "positions": [[1.439562, 1.439918, 7.936064], [4.319062, 1.439582, 0.001423], [1.439938, 4.319418, 7.936064], [4.319438, 4.319082, 0.001423], [0.002006, -8.4e-05, 1.984372], [2.877494, 2.879416, 1.984372], [1.439562, 1.439918, 3.970167], [4.319062, 1.439582, 3.96732], [1.439938, 4.319418, 3.970167], [4.319438, 4.319082, 3.96732], [5.756994, 8.4e-05, 5.953116], [2.881506, 2.879584, 5.953116], [0.0, -0.0, -0.0], [2.8795, 2.8795, -0.0], [0.0, 0.0, 3.968744], [2.8795, 2.8795, 3.968744], [2.879347, 0.00027, 1.984372], [0.000153, 2.87977, 1.984372], [2.879653, -0.00027, 5.953116], [-0.000153, 2.87923, 5.953116]]}}], "superlattice": {"thicknesses_A": {"KNbO₃": 21.8, "PbSnO₃": 26.4}, "atoms_held": [1, 3, 6, 8, 11, 14, 17, 20, 23, 26, 29, 31, 34, 36, 39, 42, 45, 48, 51, 53, 56, 59, 63, 66, 70, 73, 76, 79, 82, 85, 89, 92, 95, 98, 102, 105, 108, 111, 115, 118], "structure_before_relaxing_A": {"symbols": ["O", "O", "O", "O", "O", "O", "O", "O", "O", "O", "O", "O", "O", "O", "O", "O", "O", "O", "O", "O", "O", "O", "O", "O", "O", "O", "O", "O", "O", "O", "O", "O", "O", "Nb", "Nb", "Nb", "Nb", "Nb", "Nb", "Nb", "Nb", "Nb", "Nb", "Nb", "K", "K", "K", "K", "K", "K", "K", "K", "K", "K", "K", "O", "O", "O", "O", "O", "O", "O", "O", "O", "O", "O", "O", "O", "O", "O", "O", "O", "O", "O", "O", "O", "O", "O", "O", "O", "O", "O", "O", "O", "O", "O", "O", "O", "O", "O", "O", "O", "O", "O", "Sn", "Sn", "Sn", "Sn", "Sn", "Sn", "Sn", "Sn", "Sn", "Sn", "Sn", "Sn", "Sn", "Pb", "Pb", "Pb", "Pb", "Pb", "Pb", "Pb", "Pb", "Pb", "Pb", "Pb", "Pb", "Pb"], "cell": [[5.759, 0.0, 0.0], [0.0, 5.759, 0.0], [0.0, 0.0, 48.233523]], "positions": [[1.439562, 1.439918, 48.232099], [1.439562, 1.439918, 7.936064], [1.439562, 1.439918, 15.873552], [4.319062, 1.439582, 7.938911], [4.319062, 1.439582, 15.876399], [1.439938, 4.319418, 48.232099], [1.439938, 4.319418, 7.936064], [1.439938, 4.319418, 15.873552], [4.319438, 4.319082, 7.938911], [4.319438, 4.319082, 15.876399], [0.002006, 5.758916, 1.984372], [0.002006, 5.758916, 9.92186], [0.002006, 5.758916, 17.859348], [2.877494, 2.879416, 1.984372], [2.877494, 2.879416, 9.92186], [2.877494, 2.879416, 17.859348], [1.439562, 1.439918, 3.970167], [1.439562, 1.439918, 11.907655], [1.439562, 1.439918, 19.845143], [4.319062, 1.439582, 3.96732], [4.319062, 1.439582, 11.904808], [4.319062, 1.439582, 19.842296], [1.439938, 4.319418, 3.970167], [1.439938, 4.319418, 11.907655], [1.439938, 4.319418, 19.845143], [4.319438, 4.319082, 3.96732], [4.319438, 4.319082, 11.904808], [4.319438, 4.319082, 19.842296], [5.756994, 8.4e-05, 5.953116], [5.756994, 8.4e-05, 13.890604], [2.881506, 2.879584, 5.953116], [2.881506, 2.879584, 13.890604], [2.881506, 2.879584, 21.828092], [0.0, 0.0, 0.0], [0.0, 0.0, 7.937488], [0.0, 0.0, 15.874976], [2.8795, 2.8795, 7.937488], [2.8795, 2.8795, 15.874976], [0.0, 0.0, 3.968744], [0.0, 0.0, 11.906232], [0.0, 0.0, 19.84372], [2.8795, 2.8795, 3.968744], [2.8795, 2.8795, 11.906232], [2.8795, 2.8795, 19.84372], [2.879347, 0.00027, 1.984372], [2.879347, 0.00027, 9.92186], [2.879347, 0.00027, 17.859348], [0.000153, 2.87977, 1.984372], [0.000153, 2.87977, 9.92186], [0.000153, 2.87977, 17.859348], [2.879653, 5.75873, 5.953116], [2.879653, 5.75873, 13.890604], [5.758847, 2.87923, 5.953116], [5.758847, 2.87923, 13.890604], [5.758847, 2.87923, 21.828092], [1.300225, 1.57681, 23.56595], [1.300225, 1.57681, 31.690698], [1.300225, 1.57681, 39.815446], [4.179725, 1.30269, 24.152608], [4.179725, 1.30269, 32.277356], [4.179725, 1.30269, 40.402104], [4.179725, 1.30269, 0.293329], [1.579275, 4.45631, 23.56595], [1.579275, 4.45631, 31.690698], [1.579275, 4.45631, 39.815446], [4.458775, 4.18219, 24.152608], [4.458775, 4.18219, 32.277356], [4.458775, 4.18219, 40.402104], [4.458775, 4.18219, 0.293329], [0.369822, 0.029134, 25.890466], [0.369822, 0.029134, 34.015214], [0.369822, 0.029134, 42.139962], [2.509678, 2.908634, 25.890466], [2.509678, 2.908634, 34.015214], [2.509678, 2.908634, 42.139962], [1.300225, 1.57681, 28.214982], [1.300225, 1.57681, 36.33973], [1.300225, 1.57681, 44.464478], [4.179725, 1.30269, 27.628324], [4.179725, 1.30269, 35.753072], [4.179725, 1.30269, 43.87782], [1.579275, 4.45631, 28.214982], [1.579275, 4.45631, 36.33973], [1.579275, 4.45631, 44.464478], [4.458775, 4.18219, 27.628324], [4.458775, 4.18219, 35.753072], [4.458775, 4.18219, 43.87782], [5.389178, 5.729866, 21.828092], [5.389178, 5.729866, 29.95284], [5.389178, 5.729866, 38.077588], [5.389178, 5.729866, 46.202336], [3.249322, 2.850366, 29.95284], [3.249322, 2.850366, 38.077588], [3.249322, 2.850366, 46.202336], [0.0, 0.0, 23.859279], [0.0, 0.0, 31.984027], [0.0, 0.0, 40.108775], [2.8795, 2.8795, 23.859279], [2.8795, 2.8795, 31.984027], [2.8795, 2.8795, 40.108775], [2.8795, 2.8795, 0.0], [0.0, 0.0, 27.921653], [0.0, 0.0, 36.046401], [0.0, 0.0, 44.171149], [2.8795, 2.8795, 27.921653], [2.8795, 2.8795, 36.046401], [2.8795, 2.8795, 44.171149], [2.92934, 5.68951, 25.890466], [2.92934, 5.68951, 34.015214], [2.92934, 5.68951, 42.139962], [5.70916, 2.81001, 25.890466], [5.70916, 2.81001, 34.015214], [5.70916, 2.81001, 42.139962], [2.82966, 0.06949, 21.828092], [2.82966, 0.06949, 29.95284], [2.82966, 0.06949, 38.077588], [2.82966, 0.06949, 46.202336], [0.04984, 2.94899, 29.95284], [0.04984, 2.94899, 38.077588], [0.04984, 2.94899, 46.202336]]}, "structure_after_relaxing_A": {"symbols": ["O", "O", "O", "O", "O", "O", "O", "O", "O", "O", "O", "O", "O", "O", "O", "O", "O", "O", "O", "O", "O", "O", "O", "O", "O", "O", "O", "O", "O", "O", "O", "O", "O", "Nb", "Nb", "Nb", "Nb", "Nb", "Nb", "Nb", "Nb", "Nb", "Nb", "Nb", "K", "K", "K", "K", "K", "K", "K", "K", "K", "K", "K", "O", "O", "O", "O", "O", "O", "O", "O", "O", "O", "O", "O", "O", "O", "O", "O", "O", "O", "O", "O", "O", "O", "O", "O", "O", "O", "O", "O", "O", "O", "O", "O", "O", "O", "O", "O", "O", "O", "O", "Sn", "Sn", "Sn", "Sn", "Sn", "Sn", "Sn", "Sn", "Sn", "Sn", "Sn", "Sn", "Sn", "Pb", "Pb", "Pb", "Pb", "Pb", "Pb", "Pb", "Pb", "Pb", "Pb", "Pb", "Pb", "Pb"], "cell": [[5.759, 0.0, 0.0], [0.0, 5.759, 0.0], [0.0, 0.0, 48.233523]], "positions": [[1.425059, 1.408186, 48.06689], [1.439562, 1.439918, 7.936064], [1.403578, 1.414109, 15.865661], [4.319062, 1.439582, 7.938911], [4.285041, 1.464588, 15.882764], [1.450679, 4.378714, 48.057996], [1.439938, 4.319418, 7.936064], [1.40406, 4.344145, 15.863673], [4.319438, 4.319082, 7.938911], [4.284849, 4.294917, 15.880922], [0.050229, 5.770358, 1.972449], [0.002006, 5.758916, 9.92186], [-0.021175, 5.753991, 17.856675], [2.795702, 2.873593, 2.035284], [2.877494, 2.879416, 9.92186], [2.801667, 2.881786, 17.843645], [1.405101, 1.414522, 4.005539], [1.439562, 1.439918, 11.907655], [1.409836, 1.406432, 19.868111], [4.296042, 1.461873, 3.962789], [4.319062, 1.439582, 11.904808], [4.286423, 1.463351, 19.765028], [1.405104, 4.35286, 3.998983], [1.439938, 4.319418, 11.907655], [1.406392, 4.343348, 19.869632], [4.294916, 4.302261, 3.959534], [4.319438, 4.319082, 11.904808], [4.278942, 4.304255, 19.779824], [5.726603, 0.000643, 5.961072], [5.756994, 8.4e-05, 13.890604], [2.867705, 2.881635, 5.959839], [2.881506, 2.879584, 13.890604], [2.965378, 2.825002, 21.779537], [-0.049087, 0.033488, 0.0265], [0.0, 0.0, 7.937488], [0.179502, -0.000755, 15.8705], [2.8795, 2.8795, 7.937488], [3.05694, 2.879863, 15.875493], [0.182739, 0.005051, 3.995012], [0.0, 0.0, 11.906232], [0.165414, 0.000125, 19.829909], [3.06409, 2.881873, 3.958326], [2.8795, 2.8795, 11.906232], [3.060856, 2.88805, 19.823058], [2.91557, 0.002496, 1.992904], [2.879347, 0.00027, 9.92186], [2.965416, 0.002681, 17.840481], [0.057591, 2.896074, 1.992244], [0.000153, 2.87977, 9.92186], [0.092513, 2.878613, 17.846231], [2.92915, 5.760333, 5.977438], [2.879653, 5.75873, 13.890604], [5.803693, 2.881874, 5.979266], [5.758847, 2.87923, 13.890604], [5.817747, 2.905111, 21.830896], [1.340363, 1.537349, 23.73809], [1.300225, 1.57681, 31.690698], [1.290178, 1.584365, 39.836014], [4.120992, 1.217255, 23.935217], [4.179725, 1.30269, 32.277356], [4.162954, 1.286224, 40.391386], [4.373062, 1.432489, 0.021395], [1.67205, 4.525989, 23.662754], [1.579275, 4.45631, 31.690698], [1.593644, 4.469135, 39.835402], [4.486965, 4.151118, 24.021909], [4.458775, 4.18219, 32.277356], [4.478336, 4.160222, 40.386169], [4.377753, 4.347851, 0.053307], [0.309034, -0.174476, 25.888446], [0.369822, 0.029134, 34.015214], [0.353551, -0.009287, 42.138271], [2.586356, 3.015834, 25.890876], [2.509678, 2.908634, 34.015214], [2.535467, 2.940493, 42.140119], [1.265683, 1.614904, 28.135823], [1.300225, 1.57681, 36.33973], [1.239352, 1.634471, 44.412381], [4.137011, 1.255259, 27.661682], [4.179725, 1.30269, 35.753072], [4.121709, 1.239428, 43.955992], [1.620515, 4.492221, 28.182476], [1.579275, 4.45631, 36.33973], [1.659358, 4.531822, 44.38741], [4.531461, 4.113709, 27.701756], [4.458775, 4.18219, 35.753072], [4.54386, 4.09415, 43.976247], [5.555105, 5.752812, 21.773636], [5.399557, 5.709865, 29.954433], [5.389178, 5.729866, 38.077588], [5.588933, 5.678264, 46.21598], [3.244831, 2.845578, 29.956357], [3.249322, 2.850366, 38.077588], [3.174087, 2.9694, 46.19937], [0.028364, -0.002497, 23.838808], [0.0, 0.0, 31.984027], [-0.011573, 0.001846, 40.10536], [2.874003, 2.8731, 23.847533], [2.8795, 2.8795, 31.984027], [2.886161, 2.874242, 40.104391], [2.875061, 2.886374, 0.006202], [-0.014487, 0.017528, 27.924164], [0.0, 0.0, 36.046401], [-0.002374, 0.009675, 44.168961], [2.895997, 2.870117, 27.92673], [2.8795, 2.8795, 36.046401], [2.863117, 2.859299, 44.171804], [2.834326, 5.641369, 25.840251], [2.92934, 5.68951, 34.015214], [2.874145, 5.655604, 42.148527], [5.74842, 2.971434, 25.886357], [5.70916, 2.81001, 34.015214], [5.722782, 2.829086, 42.146254], [2.968777, 0.097738, 21.974447], [2.835232, 0.072938, 29.948661], [2.82966, 0.06949, 38.077588], [2.759866, -0.053459, 46.249176], [0.033709, 2.981695, 29.937935], [0.04984, 2.94899, 38.077588], [-0.072342, 3.000559, 46.226173]]}}, "run_times": ["r²SCAN relaxation of a strained layer in the DFT code, 4 runs (20 atoms): 21 to 63 s each on 16 vCPUs (AMD EPYC, Intel Xeon).", "r²SCAN bands and permittivity of a strained layer in the DFT code, 2 runs (20 atoms): 64 to 135 s each on 16 vCPUs (AMD EPYC).", "r²SCAN, HSE06, dielectric-dependent hybrid and spin–orbit levels of a strained layer in the DFT code, 2 runs (20 atoms): 162 to 183 s each on 16 vCPUs (AMD EPYC).", "r²SCAN relaxation of the superlattice (120 atoms): 294 s on 16 vCPUs (AMD EPYC)."]}